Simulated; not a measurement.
{"formula": "La2PS", "space_group": "Pmmn", "property": "orbital make-up of the electronic states", "method": {"name": "r²SCAN+rVV10, with Löwdin's projections of the states", "program": "our DFT code", "known_error": "In our tests on 61 crystals, our DFT code and VASP agreed within 0.05 eV on a centre and 1 point on a share nine times in ten, but another choice of orbitals often changes a share by 10 to 60% of itself, and typically moves a centre by 0.1 eV, or by 0.3 for an early metal's d and 0.7 for a metal's p."}, "notes": ["Our DFT code projects the states on free atoms' orbitals, made orthogonal by Löwdin's method, and our own script averages over energy, so counts and shares are approximate.", "A shell's centre is the mean energy of the middle 80% of its filled states, over all its element's atoms, and its marks are the means around their 10% and 90% points. Its count includes its share of the bonds, so a formally empty shell has one too.", "Energies are from the Fermi level, and states are counted down to −12 eV, or −17 for La 5d, P 3p and S 3p. A shell may have gaps between its marks, so its centre is a mean and needn't be a level. Weight in a distant band can pull a mark far out, and the centre too.", "Densities of states are of both spins, and are converged to about 5%, except beside narrow peaks and in dips. Those at the Fermi level are averaged over about 0.1 eV, so beside a steep edge they take in its tail.", "The rest of the states lies in shells that aren't named, such as most elements' outer s, or in no orbital, as between the atoms. Most metals' empty p shells aren't projected on, so their neighbours' counts and shares take in part of that weight.", "The d shell of La is wide enough to take in part of the neighbours' states, so its weight in the filled states and at the Fermi level can be too high.", "The f shell of La is empty in the free atom, so its count is mixed in from other states, and its weight in the filled states and at the Fermi level depends much on the projection."], "structure": {"origin_choice": 2, "cell": {"a": 4.217, "b": 5.955, "c": 8.429}, "sites": [["La", "2a", 0.25, 0.25, 0.1203], ["La", "2a", 0.25, 0.25, 0.6297], ["P", "2b", 0.25, 0.75, 0.1289], ["S", "2b", 0.25, 0.75, 0.623]], "relaxed_in": "r²SCAN+rVV10", "starting_structure": "a calculated one from the Alexandria database"}, "values": {"filled_shells": {"La 5d": {"electrons_per_atom": 2.0, "centre_eV": null, "lower_mark_eV": null, "upper_mark_eV": -0.5}, "La 4f": {"electrons_per_atom": 0.2, "centre_eV": -2.48, "lower_mark_eV": -5.1, "upper_mark_eV": -0.3}, "P 3p": {"electrons_per_atom": 3.8, "centre_eV": -2.59, "lower_mark_eV": -3.4, "upper_mark_eV": -2.1}, "S 3p": {"electrons_per_atom": 4.6, "centre_eV": -4.44, "lower_mark_eV": -5.0, "upper_mark_eV": -3.5}}, "states_at_the_fermi_level_per_eV_per_atom": 0.36, "mean_states_per_eV_per_atom_in_ranges_from_the_fermi_level": {"−1.5 to 0 eV": 0.17, "−0.3 to 0 eV": 0.3, "0 to 0.3 eV": 0.41, "0 to 1.5 eV": 0.7}, "shares_at_the_fermi_level_percent": {"La 5d": 73, "La 4f": 14, "P 3p": 6, "S 3p": 3, "the rest": 5}, "states_at_the_fermi_level_per_eV_per_atom_of_its_element": {"La 5d": 0.52, "La 4f": 0.096, "P 3p": 0.079, "S 3p": 0.048}}, "ground_state": {"method": "r²SCAN+rVV10", "program": "our DFT code", "energy_above_hull_meV_per_atom": 0, "magnetic_order": "none"}, "notes_on_the_results": {"notes": ["Part of La 5d lies far down, among the s bands, which pull its lower mark down to −8.9 eV, and can pull its centre too, which comes out at −3.29 eV, so neither is given as a value.", "Within 1.5 eV of the Fermi level the density of states, per eV and atom and averaged over about 0.1 eV, is highest (1.21) at the upper end of that range. Unaveraged, it is under 0.002, as in a gap or a very light band, from about −1.75 to −1.35 eV."]}, "run_times": {"this_property": ["Our DFT code, r²SCAN+rVV10 single point with density of states (8 atoms, 270 k-points, 1,408-point k-mesh for the density of states): 23 s on 16 vCPUs (AMD EPYC)."]}}